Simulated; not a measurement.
{"formula": "CsVI3", "space_group": "P6_3/mmc", "property": "lattice thermal conductivity", "of": {"temperature_K": 300}, "method": {"name": "the phonons' Boltzmann equation with three-phonon, four-phonon and isotope scattering but none by spins, and wave-like tunnelling between branches, on forces from r²SCAN+U+rVV10", "program": "The DFT code, phono3py 4.13 and FourPhonon 1.3, with our own scripts for the force constants", "known_error": "In our test of r²SCAN near 300 K on 7 crystals with such strongly damped phonons, it was typically a factor of 1.4 from the measured value, and mostly too low. None of those was a metal or a magnet, or held hydrogen."}, "notes": ["The conductivity is a mean over directions, for the perfect lattice as it is at 0 K, whether or not that survives to this temperature.", "The force constants were fitted to the forces in 34 randomly displaced supercells, with Born charges found by perturbation theory with PBEsol+U, on the crystal as relaxed in that, with a U of 2.4 eV on V.", "The strongest bonds set the cubic forces' share, which says little of a loosely held atom.", "The carriers' medians are weighted by the heat that each mode carries, and that of the free path needn't be the product of the other two. These medians follow whichever modes still carry the heat, so more scattering can raise them.", "The carriers' speed along a direction is only its part that way, and the figures that name no direction are of the mean.", "Branches are counted from the lowest at each wavevector.", "The phonons' mesh has 891 wavevectors, and a listed mode's share of the heat is that of all its equivalent wavevectors together. The modes nearest Γ also stand for the longer waves that the mesh misses, so their shares, and those of the lowest frequencies, depend on the mesh. The four-phonon rates are sampled at random, so the lifetime and share of a mode that is scattered mostly that way can be far off.", "Tunnelling between branches is in the conductivity, and is left out of the shares of the heat and of the medians.", "The heat capacity and the diffusivity too are the vibrations' alone.", "Wavevectors q are in the reciprocal axes of the conventional cell.", "The values leave out spin–orbit coupling.", "The remaining notes are on the crystal's structure and ground state.", "In our tests on five chlorides and bromides, the gap in r²SCAN with a U was up to 1.5 eV too narrow.", "r²SCAN+U+rVV10 can choose the wrong magnetic order, or give one to a crystal that really has none."], "caution": "Some of these results are doubtful; see the notes after them.", "structure": {"cell": {"a": 8.11, "c": 6.765}, "sites": [["Cs", "2c", "1/3", "2/3", 0.25], ["V", "2a", 0, 0, 0], ["I", "6h", 0.8358, 0.6716, 0.25]], "relaxed_in": "r²SCAN+U+rVV10 (U = 1 eV on V)", "starting_structure": "a measured one from the Crystallography Open Database"}, "values": {"conductivity_W_per_m_K": 0.57, "conductivity_by_axis_W_per_m_K": {"a": 0.31, "b": 0.31, "c": 1.1}, "isotopically_pure_conductivity_W_per_m_K": 0.57, "conductivity_in_100_nm_grains_W_per_m_K": 0.52, "conductivity_by_axis_within_one_100_nm_grain_W_per_m_K": {"a": 0.28, "b": 0.28, "c": 1.0}, "frequency_below_which_heat_is_carried_in_100_nm_grains_cm-1": {"50%": 33, "90%": 107}, "percent_of_heat_by_the_lowest_three_branches_in_100_nm_grains": 50, "lattice_thermal_diffusivity_mm2_per_s": 0.54, "isochoric_heat_capacity_MJ_per_m3_K": 1.05, "heat_carriers": {"median_free_path_nm": 5.3, "median_speed_km_per_s": 1.3, "median_lifetime_ps": 3.5, "percent_of_heat_capacity_that_carries_half_the_heat": 3.7}, "heat_carriers_along_the_best_direction": {"median_speed_km_per_s": 1.2, "median_lifetime_ps": 3.0, "percent_of_heat_capacity_that_carries_half_the_heat": 3.6}, "heat_carriers_along_the_worst_direction": {"median_speed_km_per_s": 1.0, "median_lifetime_ps": 6.2, "percent_of_heat_capacity_that_carries_half_the_heat": 0.6}, "frequency_below_which_heat_is_carried_cm-1": {"50%": 31, "90%": 100}, "percent_of_heat_by_frequency_cm-1": {"0 to 20": 27, "20 to 40": 31, "40 to 60": 15, "60 to 80": 11, "80 to 100": 6, "100 to 120": 2, "120 to 140": 0, "140 to 160": 0, "160 to 180": 0, "180 to 200": 6, "over 200": 2}, "percent_of_heat_by_branch": {"1": 19, "2": 18, "3": 16, "4": 3, "5": 2, "6": 1, "7 to 30": 41}, "modes_that_carry_the_most_heat": [{"branch": 3, "at": "q = (1/9, 0, 0)", "equivalent_wavevectors": 6, "frequency_cm-1": 13, "speed_km_per_s": 2.5, "lifetime_ps": 20, "percent_of_heat": 3.4}, {"branch": 3, "at": "q = (1/9, 0, 1/11)", "equivalent_wavevectors": 12, "frequency_cm-1": 15, "speed_km_per_s": 2.1, "lifetime_ps": 14, "percent_of_heat": 2.6}, {"branch": 2, "at": "q = (1/9, 0, 1/11)", "equivalent_wavevectors": 12, "frequency_cm-1": 11, "speed_km_per_s": 1.7, "lifetime_ps": 15, "percent_of_heat": 2.0}, {"branch": 2, "at": "q = (1/9, 0, 0)", "equivalent_wavevectors": 6, "frequency_cm-1": 8, "speed_km_per_s": 1.4, "lifetime_ps": 33, "percent_of_heat": 1.8}, {"branch": 1, "at": "q = (2/9, 1/9, 1/11)", "equivalent_wavevectors": 24, "frequency_cm-1": 15, "speed_km_per_s": 2.0, "lifetime_ps": 6.8, "percent_of_heat": 1.7}, {"branch": 3, "at": "q = (1/9, 0, 2/11)", "equivalent_wavevectors": 12, "frequency_cm-1": 24, "speed_km_per_s": 2.3, "lifetime_ps": 7.2, "percent_of_heat": 1.4}, {"branch": 1, "at": "q = (1/9, 1/9, 1/11)", "equivalent_wavevectors": 12, "frequency_cm-1": 13, "speed_km_per_s": 2.1, "lifetime_ps": 8.7, "percent_of_heat": 1.4}, {"branch": 1, "at": "q = (2/9, 0, 1/11)", "equivalent_wavevectors": 12, "frequency_cm-1": 14, "speed_km_per_s": 2.1, "lifetime_ps": 8.1, "percent_of_heat": 1.2}], "heat_capacity_weighted_anharmonic_linewidth_percent_of_frequency": 4.5, "that_linewidth_without_four_phonon_scattering_percent": 2.9, "cubic_forces_at_classical_thermal_displacements_percent_of_harmonic": 27, "four_phonon_percent_of_heat_carrying_phonons_scattering": 26, "tunnelling_percent_of_conductivity": 12}, "ground_state": {"method": "r²SCAN+U+rVV10", "program": "dft", "energy_above_hull_meV_per_atom": 0, "magnetic_order": "antiferromagnetic"}, "notes_on_the_results": {"notes": ["The forces are those of the antiferromagnetic state that was calculated, at 0 K. Its spins then have less symmetry than the crystal, so the fit averages the force constants over their domains, and misses the harmonic forces by 0.7%. Heat that the spins carry is left out, and so is their scattering of phonons. That scattering would lower the lattice's part, above all where the spins are disordered. In our test at 300 K, MnF₂, MnO and MnTe, and NiO and Fe₂O₃ with a U, came out at 0.7 to 1.4 times their measured conductivities, but Cr₂O₃ at 3.4 times.", "The conductivity would be 44% higher without four-phonon scattering, and 1% lower in the relaxation-time approximation.", "Our own correction for the longest sound waves, which phono3py's mesh samples poorly, gives 5% of the conductivity.", "The grains' walls are taken to scatter every phonon. The conductivity in grains includes 0.07 W/(m K) of tunnelling, which was calculated again with the walls' scattering added to the modes' widths. The values by axis within one grain include tunnelling.", "Tunnelling isn't calculated again for the mean values without four-phonon scattering and with one isotope of each element, but is held at 0.07 W/(m K).", "By the fitted force constants, the lowest optical mode at Γ is 25 cm⁻¹, moving the atoms mostly perpendicular to c, with 100% of its kinetic energy on I; and the lowest mode of the waves that double the cell, at M, is 12 cm⁻¹, moving the atoms mostly along c, with 85% of its kinetic energy on I and 11% on V. Under 40 cm⁻¹ the fit can be off by tens of cm⁻¹, and can hide a weak instability. A mode can be low because its atoms are heavy, so these shares needn't show which atom is held most loosely.", "At 300 K its phonons are strongly damped. Heat then also shifts their frequencies, which is left out, and can change the value by a third or more.", "A separate calculation of its harmonic spectrum, by frozen waves, found no imaginary mode at its own wavevectors."]}, "run_times": {"this_property": ["Drawing of randomly displaced supercells: 1 s on 4 vCPUs (AMD EPYC).", "r²SCAN+U+rVV10 single point, 38 runs (spin-polarised): from 28 s (60 atoms, 2 k-points) to 2.1 min (100 atoms, 4 k-points) on 16 vCPUs (AMD EPYC), summing to 36 min.", "PBEsol+U single point (20 atoms, 18 k-points, spin-polarised): 24 s on 4 vCPUs (AMD EPYC).", "PBEsol+U relaxation, 2 runs (20 atoms, spin-polarised): 16 s (18 k-points, 5 steps) and 17 s (48 k-points, 2 steps) on 16 vCPUs (AMD EPYC).", "PBEsol+U single point with band energies, 3 runs (20 atoms, 48 k-points, spin-polarised): from 23 s (bands at 12 k-points) to 55 s (bands at 73 k-points) on 16 vCPUs (AMD EPYC), summing to 1.9 min.", "PBEsol+U DFPT permittivity and Born charges with their ground state (20 atoms, 24 k-points, further k-points of its own for the field's response, spin-polarised): 87 s on 16 vCPUs (AMD EPYC).", "phono3py and FourPhonon, phonon Boltzmann transport with three-phonon scattering and randomly sampled four-phonon processes, after a fit of force constants to given forces (10 atoms, 891 three-phonon q-points): 3.2 min on 16 vCPUs (AMD EPYC).", "Together these used 12 vCPU-hours."]}}